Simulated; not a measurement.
{"formula": "ZrTi4Ga2", "space_group": "Cmmm", "property": "relaxed structure and formation energy", "method": {"name": "r²SCAN", "program": "dft", "known_error": "On alloys and other crystals with few anions or none in our tests, it missed measured formation enthalpies by 0.05 eV per atom and volumes by 1.5% on average. Its competing phases and elements may have used any of our builds. Put on one zero, their energies agreed within 0.13 meV per atom in nine of ten, but about one magnetic run in fifty ended in another state."}, "notes": ["A learned potential took the relaxation's first steps, and DFT finished it. No distortion of lower symmetry was looked for, except any that an order of spins or orbitals brings, so the crystal may be unstable against one.", "The hull is built from a list of measured and predicted phases of these elements, in the same method. Most of those were relaxed by a learned potential and then loosely by DFT, which in a few left the potential's cell as it was.", "In our tests the cohesive energies of 22 transition metals missed by 0.4 eV per atom on average, and a compound carries its elements' errors in proportion.", "The states at the Fermi level are averaged over about 0.1 eV.", "A label such as Ti1 counts that element's sites, in the structure's order.", "The formation energy is relative to ω-Zr (lower in r²SCAN than its usual form), ω-Ti (lower in r²SCAN than its usual form) and α-Ga.", "Our list of phases has no other structure of this formula, so none was compared."], "caution": "Some of these results are doubtful; see the notes after them.", "values": {"formation_energy_eV_per_atom": -0.343, "energy_above_hull_meV_per_atom": 84, "cohesive_energy_eV_per_atom": 4.64, "band_gap_eV": 0.0, "states_at_fermi_level_per_eV_per_atom": 0.64, "unenhanced_sommerfeld_coefficient_mJ_per_K2_per_mol_of_atoms": 1.51, "density_g_per_cm3": 5.66, "volume_Å3_per_atom": 17.7, "magnetic_order": "antiferromagnetic", "kind_of_order_is_decided_in_this_method": true, "net_moment_μB_per_formula_unit": 0.0, "dimensions_of_bonding": 3, "is_polar": false, "nearest_neighbours_Å": {"Ga–Ga": 2.38, "Ti–Ga": 2.68, "Zr–Ga": 2.97}, "neighbours": {"Zr": "8 Ga at 2.97 Å, 4 Ti at 3.47 Å and 2 Zr at 3.61 Å", "Ti1": "2 Ga at 2.68 Å and 8 Ti (4 at 2.73 and 4 at 2.90 Å)", "Ti2": "2 Ga at 2.71 Å, 8 Ti (4 at 2.73, 2 at 2.90 and 2 at 3.20 Å) and 2 Zr at 3.47 Å", "Ga": "1 Ga at 2.38 Å, 4 Ti (2 at 2.68 and 2 at 2.71 Å) and 4 Zr at 2.97 Å"}, "lowest_mixture_of_other_formulas": [{"formula": "Ti3Ga", "space_group": "P6_3/mmc", "share_of_atoms": 0.571, "formation_energy_eV_per_atom": -0.346, "structure_is_from": "the Materials Project"}, {"formula": "ZrTiGa", "space_group": "P4/nmm", "share_of_atoms": 0.429, "formation_energy_eV_per_atom": -0.535, "structure_is_from": "Alexandria"}], "energy_above_that_mixture_meV_per_atom": 84}, "structure": {"cell": {"a": 4.089, "b": 16.806, "c": 3.607}, "sites": [["Zr", "2a", 0, 0, 0], ["Ti", "4i", 0, 0.3114, 0], ["Ti", "4j", 0, 0.1766, 0.5], ["Ga", "4j", 0, 0.4292, 0.5]], "relaxed_in": "r²SCAN", "before_relaxation": {"source": "a calculated one from the Alexandria database", "space_group": "Cmmm", "cell": {"a": 3.948, "b": 16.616, "c": 3.802}, "sites": [["Zr", "2a", 0, 0, 0], ["Ti", "4i", 0, 0.3111, 0], ["Ti", "4j", 0, 0.1847, 0.5], ["Ga", "4j", 0, 0.4281, 0.5]]}}, "notes_on_the_results": {"notes": ["Only some starts reach its moments, and DFT often gives such a metal moments that the real one lacks, so this one's may not be real."]}, "run_times": {"relaxation_and_ground_state": ["The learned potential PET-MAD, first guess at the structure, which DFT may not use (7 atoms): 13 s on 4 vCPUs (AMD EPYC).", "r²SCAN single point, 23 runs: from 6 s (7 atoms, 270 k-points, light settings) to 86 s (14 atoms, 135 k-points, spin-polarised, light settings) on 4 vCPUs, summing to 8.6 min.", "r²SCAN single point, 23 runs (spin-polarised): from 9 s (14 atoms, 160 k-points, light settings) to 70 s (14 atoms, 192 k-points, light settings) on 16 vCPUs, summing to 9.9 min.", "r²SCAN relaxation, 7 runs: from 6 s (7 atoms, 320 k-points, 3 steps) to 30 s (7 atoms, 320 k-points, spin-polarised, 8 steps) on 16 vCPUs, summing to 2.3 min.", "r²SCAN single point with band energies (14 atoms, 400 k-points, bands at 186 k-points, spin-polarised): 25 s on 16 vCPUs (AMD EPYC).", "Together these used 4.0 vCPU-hours."]}}